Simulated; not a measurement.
{"subject": "A step of wet etching: the Si–Si bond of SiH–Si under the dimer of a nine-atom cage cut from Si(100) and capped with H, attacked in water by HF, with 3 further water molecules", "context": "The cluster is a free molecule that stands for one site of silicon, with no lattice to hold it. The etchant is met in dilute HF. Clusters and etchants are crossed systematically, so this needn't be a workable etch, and one step's rate isn't a film's etch rate.", "cluster_smiles": "[SiH2]1[SiH]2[SiH2][SiH]3[SiH2][SiH]1[SiH:1]([SiH2]2)[SiH2:2]3", "etchant_smiles": "[FH:3]", "numbered_atoms": "1 is the centre, 2 leaves it, and 3 or an atom like it attacks. Protons on N, O, S and halogens are free to move, so the names are of the starting forms.", "total_charge": 0, "method": {"search": "A learned potential (OrbMol-v2), with a correction for the solvent that we fitted to DFT, searched at random for the complexes, intermediates and saddles, with protons passing directly or by way of the other molecules. It kept only paths on which the named etchant breaks the named bond, though a water may bind the centre too, and which leave the cluster's other bonds whole. So an attack by another of the molecules, on another bond or on a capping group may be faster. Most of that search ran on a quicker network that we taught to copy the potential, which then refined the lowest. All structures are closed shells, so no path by way of radicals, or of the solid's own electrons and holes, was searched.", "structures_and_vibrations": "B3LYP-D4 in PySCF, in a C-PCM continuum of water with SMD's radii (but at least 2 Å for metals), then converged the lowest candidates, followed each saddle downhill to both its ends by relaxations in short steps, and gave the vibrations, by differences of its forces. Its basis is def2-SVP on H to F, and def2-TZVP on heavier atoms without the main groups' f functions, with diffuse functions on N, chalcogens and halogens. Every structure, vibration and energy here is from DFT or beyond. ", "energies": "Final energies are single points by PySCF, in the def2-TZVPD basis with density fitting, in SMD's continuum of water at 25 °C, with SMD18's radii for Br and I and at least 2 Å for each metal. Elements past Kr have def2's scalar-relativistic core potentials, and there is no other relativity, no spin–orbit coupling and no counterpoise correction. The second continuum is C-PCM, with 1.2 times the van der Waals radii (1.32 Å for H, and at least 2.4 Å for metals) and no surface tensions. The values in a vacuum are on the same structures. There most ions with two or more negative charges don't bind their last electrons, which only the basis holds in. CCSD(T) is a composite estimate of its basis limit in a vacuum, with ωB97M-V's solvation energy added: Hartree–Fock in quadruple zeta, MP2's correlation extrapolated from triple and quadruple zeta (both by PySCF), and Psi4's DLPNO-CCSD(T) less its local MP2 in triple zeta, with its normal cut-offs, but for a tight one on pairs and looser ones on triples. The bases are jun-cc-pV(n+d)Z for H, B to F and Al to Cl, cc-pwCVnZ for the d block, and aug-cc-pwCVnZ less its highest diffuse shell for the heavier p block, with core potentials from Cu on. The d block's outer cores and the heavier p block's d shells are correlated, and other cores are frozen. On 14 small reactions of ours, the local approximation was 0.014 eV (0.6% of their mean size) from canonical CCSD(T) on average, and at most 0.04 eV (3%), and bound every complex a little too weakly.", "charges_and_bond_orders": "Charges, Wiberg's bond orders (both in intrinsic atomic orbitals) and frontier levels are ωB97M-V's in SMD. Atoms are numbered by their lines in that point's own structure, and angles are in degrees.", "free_energies": "A free energy adds to each method's energy the zero-point and thermal terms of a rigid rotor and harmonic oscillator, with Grimme's free-rotor entropy for soft modes, at 1 mol/L. Each state is the lowest arrangement that was found for it, with no symmetry number or entropy of conformers, so values are for one bond. Changes of conformer and of hydrogen bonds, the moves of protons away from an intermediate's centre or within the reactants' and products' complexes, and a metal's uptake of water are all taken to be fast.", "barriers_and_rates": "The barrier is the largest rise in free energy along the path, from the separate reactants, their complex, or any intermediate that is reached before that rise's top. B3LYP-D4, with estimated thermal terms, judges which minima off the path are so reached. But where such a minimum seemed deep enough to raise the barrier, and its way in lay within about 30 kJ/mol of that top, ωB97M-V at 25 °C settles it for all methods. Every method's barrier is along the path that is lowest by ωB97M-V, which needn't be its own lowest. Rates are Eyring's, with no tunnelling or recrossing. The continuum is that of pure water at 25 °C at every temperature, which is a rough stand-in for a hot or concentrated bath, and its own entropy is counted in the energy. Bringing molecules together costs a gas's entropy here, so a barrier from the separate reactants probably grows too fast with temperature, by roughly 15 kJ/mol in 100 K, and these rates give no reliable activation energy."}, "known_errors": "These calculations missed their check against measurements, in every method. On 31 measured rates of molecules in water, ωB97M-V's barriers are 13 kJ/mol (17%) off on average, which is over a hundredfold in rate. It orders 49 of 53 clearly different pairs of molecules' rates rightly, but its differences are about as far off as the measured ones are large. Against 19 etch rates of Si, Ge and their compounds, each taken as one site's barrier, it's 27 kJ/mol (30%) off, and orders only 16 of 21 clear pairs rightly, so it doesn't predict selectivities. Its 22 activation energies are 30 kJ/mol (51%) too low on average. No molecule tested an oxidation, fluoride's attack on Si, or any bond of Si or Ge but Si–O, and nothing tested HfO₂, ZrO₂, a low-k film or any III–V compound but AlN. For Si–Si and Si–H bonds, ωB97M-V's barriers are 4 kJ/mol (5%) off on average against five etch rates of silicon, in baths with no oxidant. In our own tests, three new searches in place of the one, with an earlier and less thorough way of following them up, moved 102 barriers by 4 kJ/mol (6%) on average, 13 of them by over 10, and by at most 26. Converging and vibrating the structures again in a triple-zeta basis on every atom moved 21 smaller cases' barriers by 1.2 kJ/mol (1.4%) on average, and by at most 4. The forces leave out the grid's response. Adding it, on a finer grid, moved 34 structures' free energies by 0.3 kJ/mol on average (0.4% of a typical barrier), and by at most 3.", "separate_reactants": {"about": "The zero of every level is the cluster alone at 1 mol/L, and the etchant together with its waters at 1 mol/L, each in the continuum.", "cluster": {"centre": "Si8", "centre's_charge": 0.04, "centre's_neighbours": [{"atoms": "Si8–Si7", "group": "SiH₂(Si), which leaves", "length_ang": 2.353, "bond_order": 0.99, "charge": 0.24}, {"atoms": "Si8–Si4", "group": "SiH(Si)(Si)", "length_ang": 2.376, "bond_order": 0.98, "charge": 0.05, "angle_from_the_leaving_atom": 105}, {"atoms": "Si8–Si9", "group": "SiH₂(Si)", "length_ang": 2.353, "bond_order": 0.99, "charge": 0.24, "angle_from_the_leaving_atom": 105}, {"atoms": "Si8–H21", "group": "H", "length_ang": 1.489, "bond_order": 0.96, "charge": -0.08, "angle_from_the_leaving_atom": 114}], "highest_filled_eV": -8.945, "lowest_empty_eV": 0.28}, "etchant_with_its_waters": {"molecules": "HF + 3 H₂O", "highest_filled_eV": -11.694}}, "mechanism": "direct: no adduct of the new group was found to lie on the path", "lowest_path_found": [{"point": "the reactants' complex", "molecules": "Si₉H₁₄ + HF + 3 H₂O", "free_energy_at_25_C_kJ_per_mol": {"ωB97M-V": 27.4, "PBE0-D3(BJ)": 25.6, "r²SCAN-D4": 27.4, "LC-ωPBE-D3(BJ)": 25.7, "ωB97M-V in C-PCM": 36.2}, "energy_without_thermal_terms_by_ωB97M-V_kJ_per_mol": -22.9, "centre": "Si7", "centre's_charge": 0.04, "centre's_neighbours": [{"atoms": "Si7–Si9", "group": "SiH₂(Si), which leaves", "length_ang": 2.353, "bond_order": 0.99, "charge": 0.24}, {"atoms": "Si7–Si6", "group": "SiH(Si)(Si)", "length_ang": 2.375, "bond_order": 0.98, "charge": 0.04, "angle_from_the_leaving_atom": 105}, {"atoms": "Si7–Si8", "group": "SiH₂(Si)", "length_ang": 2.354, "bond_order": 0.99, "charge": 0.25, "angle_from_the_leaving_atom": 104}, {"atoms": "Si7–H23", "group": "H", "length_ang": 1.488, "bond_order": 0.96, "charge": -0.08, "angle_from_the_leaving_atom": 114}], "imaginary_modes_counted_as_real_per_cm": ["7i"]}, {"point": "held point 1", "what": "No lower saddle was found for this part, in which Si7–F10 forms, Si7–Si9 breaks, H28 moves from F10 to O13 and H33 moves from O13 to O11. In its place this is the structure relaxed with Si7–Si9 held apart, from which DFT falls to the bonded side when it's let go.", "force_left_on_that_bond_eV_per_ang": 0.1, "free_energy_at_25_C_kJ_per_mol": {"ωB97M-V": 114.5, "PBE0-D3(BJ)": 121.9, "r²SCAN-D4": 115.2, "LC-ωPBE-D3(BJ)": 134.9, "ωB97M-V in C-PCM": 130.3}, "energy_without_thermal_terms_by_ωB97M-V_kJ_per_mol": 67.3, "centre": "Si7", "centre's_charge": 0.7, "centre's_neighbours": [{"atoms": "Si7–Si9", "group": "SiH₂(Si), which leaves", "length_ang": 3.817, "bond_order": 0.08, "charge": -0.33}, {"atoms": "Si7–Si6", "group": "SiH(Si)(Si)", "length_ang": 2.356, "bond_order": 0.96, "charge": 0.01, "angle_from_the_leaving_atom": 91}, {"atoms": "Si7–Si8", "group": "SiH₂(Si)", "length_ang": 2.363, "bond_order": 0.97, "charge": 0.19, "angle_from_the_leaving_atom": 76}, {"atoms": "Si7–F10", "group": "F", "length_ang": 1.679, "bond_order": 0.55, "charge": -0.59, "hydrogen_bonds_accepted": 1, "angle_from_the_leaving_atom": 164}, {"atoms": "Si7–H23", "group": "H", "length_ang": 1.478, "bond_order": 0.92, "charge": -0.13, "angle_from_the_leaving_atom": 65}]}, {"point": "intermediate 1", "what": "an intermediate with the bond broken and a new group on the centre", "molecules": "Si₉H₁₄F⁻ + H₃O⁺ + 2 H₂O", "free_energy_at_25_C_kJ_per_mol": {"ωB97M-V": 106.3, "PBE0-D3(BJ)": 115.1, "r²SCAN-D4": 106.6, "LC-ωPBE-D3(BJ)": 124.5, "ωB97M-V in C-PCM": 115.8}, "energy_without_thermal_terms_by_ωB97M-V_kJ_per_mol": 65.8, "centre": "Si7", "centre's_charge": 0.74, "centre's_neighbours": [{"atoms": "Si7–Si9", "group": "SiH₂(Si), which leaves", "length_ang": 4.012, "bond_order": 0, "charge": -0.26}, {"atoms": "Si7–Si6", "group": "SiH(Si)(Si)", "length_ang": 2.357, "bond_order": 0.96, "charge": -0.01, "angle_from_the_leaving_atom": 93}, {"atoms": "Si7–Si8", "group": "SiH₂(Si)", "length_ang": 2.366, "bond_order": 0.96, "charge": 0.19, "angle_from_the_leaving_atom": 77}, {"atoms": "Si7–F10", "group": "F", "length_ang": 1.655, "bond_order": 0.59, "charge": -0.6, "hydrogen_bonds_accepted": 0, "angle_from_the_leaving_atom": 158}, {"atoms": "Si7–H23", "group": "H", "length_ang": 1.481, "bond_order": 0.92, "charge": -0.13, "angle_from_the_leaving_atom": 57}]}, {"point": "saddle 1", "what": "Between the two ends of its descents, H32 moves from O12 to O13 and H34 moves from O13 to Si9.", "unstable_mode_per_cm": "568i", "that_mode_mostly_changes": ["O13–H32", "O12–H32"], "free_energy_at_25_C_kJ_per_mol": {"ωB97M-V": 110.6, "PBE0-D3(BJ)": 114.9, "r²SCAN-D4": 106.3, "LC-ωPBE-D3(BJ)": 131.2, "ωB97M-V in C-PCM": 121.9}, "energy_without_thermal_terms_by_ωB97M-V_kJ_per_mol": 72.7, "centre": "Si7", "centre's_charge": 0.73, "centre's_neighbours": [{"atoms": "Si7–Si9", "group": "SiH₂(Si), which leaves", "length_ang": 4.475, "bond_order": 0, "charge": -0.27}, {"atoms": "Si7–Si6", "group": "SiH(Si)(Si)", "length_ang": 2.349, "bond_order": 0.97, "charge": -0.01, "angle_from_the_leaving_atom": 87}, {"atoms": "Si7–Si8", "group": "SiH₂(Si)", "length_ang": 2.368, "bond_order": 0.96, "charge": 0.2, "angle_from_the_leaving_atom": 77}, {"atoms": "Si7–F10", "group": "F", "length_ang": 1.658, "bond_order": 0.58, "charge": -0.57, "hydrogen_bonds_accepted": 1, "angle_from_the_leaving_atom": 53}, {"atoms": "Si7–H23", "group": "H", "length_ang": 1.488, "bond_order": 0.93, "charge": -0.13, "angle_from_the_leaving_atom": 156}], "other_changing_bonds": [{"atoms": "Si9–H34", "length_ang": 2.158, "bond_order": 0.25}, {"atoms": "O12–H32", "length_ang": 1.204, "bond_order": 0.42}, {"atoms": "O13–H32", "length_ang": 1.213, "bond_order": 0.42}, {"atoms": "O13–H34", "length_ang": 1.048, "bond_order": 0.63}]}, {"point": "the products' complex", "molecules": "Si₉H₁₅F + 3 H₂O", "free_energy_at_25_C_kJ_per_mol": {"ωB97M-V": -41.2, "PBE0-D3(BJ)": -7.4, "r²SCAN-D4": -22.5, "LC-ωPBE-D3(BJ)": -24.5, "ωB97M-V in C-PCM": -37.0}, "energy_without_thermal_terms_by_ωB97M-V_kJ_per_mol": -86.3, "centre": "Si7", "centre's_charge": 0.75, "centre's_neighbours": [{"atoms": "Si7–Si9", "group": "SiH₃(Si), which leaves", "length_ang": 4.436, "bond_order": 0, "charge": 0.41}, {"atoms": "Si7–Si6", "group": "SiH(Si)(Si)", "length_ang": 2.349, "bond_order": 0.96, "charge": 0.02}, {"atoms": "Si7–Si8", "group": "SiH₂(Si)", "length_ang": 2.357, "bond_order": 0.96, "charge": 0.2}, {"atoms": "Si7–F10", "group": "F", "length_ang": 1.669, "bond_order": 0.55, "charge": -0.6, "hydrogen_bonds_accepted": 0}, {"atoms": "Si7–H23", "group": "H", "length_ang": 1.481, "bond_order": 0.93, "charge": -0.13}]}], "barrier": {"at_25_C_kJ_per_mol": {"ωB97M-V": 114.5, "PBE0-D3(BJ)": 121.9, "r²SCAN-D4": 115.2, "LC-ωPBE-D3(BJ)": 134.9, "ωB97M-V in C-PCM": 130.3}, "range_over_the_methods_kJ_per_mol": 20.4, "that_range_as_percent_of_ωB97M-V's_barrier": 18, "by_ωB97M-V_it_runs": "from the separate reactants to held point 1", "its_parts_by_ωB97M-V_kJ_per_mol": {"energy_in_a_vacuum": 134.0, "the_continuum": -66.7, "zero_point_energy": -1.2, "thermal_enthalpy": 2.6, "minus_T_times_entropy": 45.8}}, "rates": [{"celsius": 25, "barrier_by_ωB97M-V_kJ_per_mol": 114.5, "log10_of_the_rate_per_second_with_1_mol_per_L_of_etchant": {"ωB97M-V": -7.3, "PBE0-D3(BJ)": -8.6, "r²SCAN-D4": -7.4, "LC-ωPBE-D3(BJ)": -10.8, "ωB97M-V in C-PCM": -10.0}, "log10_of_the_dilute_rate_constant_from_the_separate_reactants_by_ωB97M-V_L_per_mol_s": -7.3}, {"celsius": 80, "barrier_by_ωB97M-V_kJ_per_mol": 124.0, "log10_of_the_rate_per_second_with_1_mol_per_L_of_etchant": {"ωB97M-V": -5.5, "PBE0-D3(BJ)": -6.6, "r²SCAN-D4": -5.6, "LC-ωPBE-D3(BJ)": -8.5, "ωB97M-V in C-PCM": -7.8}}], "another_path": {"mechanism": "direct: no adduct of the new group was found to lie on the path", "points": ["the reactants' complex", {"point": "saddle 2", "what": "Between the two ends of its descents, Si7–F10 forms, Si7–Si9 breaks, H29 moves from O11 to Si9, H30 moves from O13 to O12, H31 moves from O12 to O11 and H33 moves from F10 to O13.", "unstable_mode_per_cm": "85i", "that_mode_mostly_changes": ["O12–H31", "Si9–H29", "O11–H31", "Si7–Si9"], "free_energy_at_25_C_kJ_per_mol": {"ωB97M-V": 118.9, "PBE0-D3(BJ)": 124.7, "r²SCAN-D4": 116.9, "LC-ωPBE-D3(BJ)": 136.7, "ωB97M-V in C-PCM": 131.1}, "energy_without_thermal_terms_by_ωB97M-V_kJ_per_mol": 73.2, "centre": "Si7", "centre's_charge": 0.69, "centre's_neighbours": [{"atoms": "Si7–Si9", "group": "SiH₂(Si), which leaves", "length_ang": 3.688, "bond_order": 0.09, "charge": -0.3}, {"atoms": "Si7–Si6", "group": "SiH(Si)(Si)", "length_ang": 2.356, "bond_order": 0.97, "charge": 0.01, "angle_from_the_leaving_atom": 91}, {"atoms": "Si7–Si8", "group": "SiH₂(Si)", "length_ang": 2.363, "bond_order": 0.97, "charge": 0.19, "angle_from_the_leaving_atom": 75}, {"atoms": "Si7–F10", "group": "F", "length_ang": 1.683, "bond_order": 0.54, "charge": -0.59, "hydrogen_bonds_accepted": 1, "angle_from_the_leaving_atom": 166}, {"atoms": "Si7–H23", "group": "H", "length_ang": 1.478, "bond_order": 0.92, "charge": -0.12, "angle_from_the_leaving_atom": 69}], "other_changing_bonds": [{"atoms": "Si9–H29", "length_ang": 2.209, "bond_order": 0.2}, {"atoms": "O11–H29", "length_ang": 1.038, "bond_order": 0.66}, {"atoms": "O11–H31", "length_ang": 1.12, "bond_order": 0.51}, {"atoms": "O12–H31", "length_ang": 1.32, "bond_order": 0.32}]}, "the products' complex"], "barrier_at_25_C_kJ_per_mol": {"ωB97M-V": 118.9, "PBE0-D3(BJ)": 124.7, "r²SCAN-D4": 116.9, "LC-ωPBE-D3(BJ)": 136.7, "ωB97M-V in C-PCM": 131.1}}, "net_reaction": {"about": "That bond's reaction with the neutral reagent, between separate molecules in the continuum with no explicit water, each at 1 mol/L but for water, which is pure. Against eight measured equilibria, ωB97M-V's net reactions are 28 kJ/mol (109%) too favourable for the four in which HF replaces a borate's OH, and 6 (47%) off on average for the rest. Against the NBS tables (Wagman et al., J. Phys. Chem. Ref. Data 11, Suppl. 2, 1982), ωB97M-V in SMD hydrates a lone HF 14 kJ/mol (43%) too weakly, and a water 4 kJ/mol (16%) too strongly, which by itself makes the side with HF too high.", "smiles": "F + [SiH2]1[SiH]2[SiH2][SiH]3[SiH2][SiH]1[SiH2][SiH]3[SiH2]2 >> F[SiH]1[SiH2][SiH]2[SiH2][SiH]([SiH3])[SiH2][SiH]1[SiH2]2", "free_energy_at_25_C_kJ_per_mol": {"ωB97M-V": -68.8, "PBE0-D3(BJ)": -48.1, "r²SCAN-D4": -63.9, "LC-ωPBE-D3(BJ)": -55.7, "CCSD(T)": -58.0, "ωB97M-V in C-PCM": -68.0}, "energy_without_thermal_terms_by_ωB97M-V_kJ_per_mol": -97.0}, "other_saddles_or_held_points": {"about": "These are the structures' own B3LYP-D4 energies, with no thermal terms, above the reactants' complex. None is on the paths above.", "list": [{"between": ["intermediate 1", "an adduct"], "is_a_saddle": true, "energy_kJ_per_mol": 97.7, "changing_bonds_ang": ["Si–Si 3.53"]}]}, "starts_in_the_search": 8902, "doubts": ["Some of these results are doubtful; see the notes after them."], "series": ["A bond under the dimer of a nine-atom cage cut from Si(100) and capped with H, in which what changes is the centre's groups", "Si–Si bonds of a centre with H in cages cut from silicon, in which what changes is the site", "SiH–Si under the dimer of a nine-atom cage cut from Si(100) and capped with H with each etchant"], "notes_on_the_results": {"doubts": ["The highest point of the climb is held point 1, and no saddle, so the barrier is only a rough one."]}, "run_times": ["search by a learned potential (OrbMol-v2) plus a model of solvation (34 atoms): 745 s on 32 vCPUs (AMD EPYC).", "convergence of saddles, with the descents to their ends, by B3LYP-D4 in C-PCM water, in PySCF, 6 runs (34 atoms): 1,255 to 6,894 s each on 16 vCPUs (AMD EPYC).", "relaxation of the lowest candidates by B3LYP-D4 in C-PCM water, in PySCF, 6 runs (23 to 34 atoms): 46 to 1,470 s each on 16 vCPUs (AMD EPYC, Intel Xeon).", "vibrations by B3LYP-D4 in C-PCM water, in PySCF, 14 runs (23 to 34 atoms): 396 to 1,380 s each on 32 vCPUs (AMD EPYC, Intel Xeon).", "def2-TZVPD single points in PySCF, in four functionals in SMD water, and in ωB97M-V also in C-PCM and a vacuum, 8 runs (34 atoms): 1,012 to 1,777 s each on 8 vCPUs (AMD EPYC, Intel Xeon).", "search by a learned potential (OrbMol-v2) plus a model of solvation, 3 runs (11 to 25 atoms): 33 to 238 s each on 16 vCPUs (AMD EPYC, Intel Xeon).", "relaxation of the lowest candidates by B3LYP-D4 in C-PCM water, in PySCF, 2 runs (2 to 11 atoms): 12 to 117 s each on 4 vCPUs (AMD EPYC).", "vibrations by B3LYP-D4 in C-PCM water, in PySCF, 2 runs (2 to 11 atoms): 7 to 113 s each on 4 vCPUs (AMD EPYC).", "search by a learned potential (OrbMol-v2) plus a model of solvation (2 atoms): 11 s on 4 vCPUs (AMD EPYC).", "def2-TZVPD single points in PySCF, in four functionals in SMD water, and in ωB97M-V also in C-PCM and a vacuum, 4 runs (2 to 25 atoms): 11 to 645 s each on 4 vCPUs (AMD EPYC)."]}